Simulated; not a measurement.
{"formula": "Zr2Fe", "space_group": "I4/mcm", "property": "surface energy and work function", "of": {"face": "(1 0 1)", "termination": "Zr, with Fe at 0.35 Å beneath it as cut"}, "method": {"name": "r²SCAN on a slab", "program": "dft", "known_error": "In our r²SCAN tests on four faces of Fe and Ni, work functions were 0.25 to 1.0 eV too low, and Fe's mean surface energy matched measurement; other magnets' are untested."}, "notes": ["The slab was started in the crystal's magnetic order, and no other was tried at the face.", "The surface stress is rough: in our test on one face of a metal, it went from 0.8 to 1.9 N/m with the mesh and the thickness.", "The moments are sizes, for each element's outermost atoms, however deep those lie. Each is within a sphere whose radius is about 0.4 of its atom's shortest bond, so a change in that bond at the face changes the value by that alone.", "The cut breaks 32.3 Zr–Zr (3.06 to 3.50 Å), 14.3 Zr–Fe (2.80 Å) and 3.6 Fe–Fe (2.60 Å) bonds per nm², for the two new faces together.", "The slab is bare and stoichiometric. A learned potential (PET-OMat) chose its cut and starting positions, from which r²SCAN relaxed it. A reconstruction may have been missed, and no other thickness was tried.", "The remaining notes are on the crystal's structure and ground state.", "r²SCAN puts the magnetic metals Cr, Fe and Co too low in energy beside many of their compounds, so one that has been made can seem unstable, most of all where that element is among its competing phases.", "r²SCAN can give a metal moments that are too large, or that the real one lacks, and can choose the wrong order."], "caution": "The crystal's structure or ground state is in some doubt; see the notes after the results.", "structure": {"cell": {"a": 6.626, "c": 5.197}, "sites": [["Zr", "8h", 0.1642, 0.6642, 0], ["Fe", "4a", 0, 0, 0.25]], "relaxed_in": "r²SCAN", "starting_structure": "a measured one from the Crystallography Open Database", "slab": {"atoms": 18, "thickness_A": 12.3, "surface_cell": {"a": 5.36, "b": 5.36, "gamma": 103.6}}}, "values": {"surface_energy_J_per_m2": 1.78, "work_function_eV": 3.57, "tensile_surface_stress_averaged_over_directions_N_per_m": 1.2, "outer_atoms_move_out_from_slab_middle_A": {"Zr": -0.1}, "moment_within_spheres_of_topmost_atoms_μB": {"Fe": 2.41}, "their_moment_within_spheres_in_the_crystal_μB": {"Fe": 2.26}}, "ground_state": {"method": "r²SCAN", "program": "dft", "energy_above_hull_meV_per_atom": 112, "magnetic_order": "ferromagnetic"}, "notes_on_the_results": {"notes": ["The remaining notes are on the crystal's structure and ground state.", "Its cell's c ends 7% shorter than in the measured structure from which it began, which is beyond the usual error."]}, "run_times": {"this_property": ["The learned potential PET-OMat, first guess at the structure, which DFT may not use (6 atoms): 11 s on 4 vCPUs (AMD EPYC).", "The learned potential PET-OMat, screening and relaxations of candidate slabs, 4 runs (at most 96 atoms): from 31 s (1 face) to 3.0 min (13 faces) on 16 vCPUs (AMD EPYC), summing to 5.2 min.", "r²SCAN relaxation in a fixed cell, 4 runs (spin-polarised, cell with vacuum): from 65 s (18 atoms, 49 k-points, 6 steps) to 4.9 min (36 atoms, 28 k-points, 12 steps) on 16 vCPUs (AMD EPYC), summing to 11 min.", "r²SCAN single point, 8 runs (spin-polarised): from 32 s (6 atoms, 1,694 k-points) to 3.3 min (36 atoms, 66 k-points, cell with vacuum) on 16 vCPUs (AMD EPYC), summing to 12 min.", "Together these used 7.5 vCPU-hours.", "These runs were for 4 cuts of its faces together."]}}